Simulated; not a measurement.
{"property": "adsorption energy", "adsorbate": "Al(NMe2)3", "adsorbate_name": "tris(dimethylamido)aluminium", "adsorbate_formula": "C6H18AlN3", "surface": "bare CoSi₂(111), ending in a Si–Co–Si trilayer", "series": ["Adsorption of compounds of Al on bare CoSi₂(111), ending in a Si–Co–Si trilayer, changing the ligands", "Adsorption of Al(NMe2)3 on bare silicides and aluminides, changing the compound"], "definition": "The energy of the slab with one adsorbate, less those of the relaxed clean slab and the free adsorbate, so that a negative one means binding. It has no zero-point, thermal or spin–orbit term.", "method": "Plane-wave PAW DFT, with a dipole correction and Gaussian smearing of 0.2 eV, extrapolated to none. r²SCAN+rVV10 relaxed the slabs at a cutoff of 570 eV with a shifted 3×3 mesh. rev-vdW-DF2 and vdW-DF2 each relaxed the lowest structure and its references again, with no search of its own (so a looser form may be lower in it) and with the slab scaled to its own lattice, at 510 eV (570 for vdW-DF2). The free adsorbate is in a box, at Γ with 0.01 eV of smearing, relaxed from a conformer that the learned potential OrbMol chose. The DFT code's cutoffs are the middle of a smooth edge, and its single points have its search for lower electronic states. The slab's runs have no spin.", "slab": "The slab was cut from the bulk crystal, with 3 Si–Co–Si trilayers. The lowest is held at the bulk's places. Its cell has 54 Si and 27 Co, and one adsorbate on one side, which is 0.91 per nm².", "search": "The learned potential PET-MAD with D3 and another learned potential proposed poses from 240 starts and 48 further moves. DFT took a few steps in 9 trials, and went on to relax 4. The search was for the whole molecule, and didn't look for its reactions, whose products may lie much lower. Starts were put in contact, so a barrier may lie between the gas and a structure here.", "known_errors": "This sort of face wasn't checked against measurements. On others r²SCAN+rVV10 mostly bound small adsorbates too strongly, with mean errors of 23% for atoms, radicals and CO on bare metals, 31% for other molecules there and 41% on bare conducting compounds. Against the RPA on its own structures, on Cu, Ru, Mo and TiN, r²SCAN+rVV10 bound molecules more strongly by 0.42 eV on average (44%, in 38 cases), and atoms and radicals by 0.45 eV (12%, in 17). rev-vdW-DF2 did so by 21% and 13%. In 70 random cases, two searches that were at least as thorough as this one differed by over 0.05 eV in five (by up to 1.2 eV, or about 50%), and in a sixth only one of them found a minimum with the molecule whole. So a lower structure is missed in a few per cent or more. In 25 cases, 1.3 to 2 times the area moved the energy by 0.02 eV on average (1%), and 0.19 at most. On ten metallic faces two more held layers moved CO's and O's energies by 0.06 eV on average (2%), and by 0.13 at most.", "notes": ["The energies count from a single molecule, but its vapour can be largely dimers or larger clusters, from which it would bind less strongly."], "adsorption_energy_eV": {"r²SCAN+rVV10": -3.48, "rev-vdW-DF2": -3.04, "vdW-DF2": -1.68}, "agreement": "The 3 functionals agree on the sign. They span 1.80 eV, or 52% of r²SCAN+rVV10's value.", "log10_of_the_desorption_rate_per_s": {"about": "Only an estimate, which takes the binding energy for the barrier. Its prefactor of 1e16 per second is assumed, and could be off by two or three powers of ten. Each 0.1 eV of error in the energy is about another, and r²SCAN+rVV10 mostly binds too strongly, so the true rate is probably higher, and may lie outside the range. A reaction may come first.", "150 °C": {"r²SCAN+rVV10": -25, "range_over_the_functionals": [-25, -4]}, "300 °C": {"r²SCAN+rVV10": -15, "range_over_the_functionals": [-15, 1]}}, "in_r²SCAN+rVV10": {"geometry": {"about": "A bond here is a distance within 0.4 Å of the sum of two covalent radii, or 0.3 Å with H.", "binding": "Its Al is bonded to 1 Co of the surface; 2 of its N are each bonded to 1 Si of the surface.", "bonds_to_the_surface": {"adsorbate Al (which had bonds to 3 N) to surface Co": {"ang": [2.42], "bond_index_ICOBI": [0.34]}, "adsorbate N (which had bonds to 2 C and 1 Al) to surface Si": {"ang": [1.91, 1.92], "bond_index_ICOBI": [0.6, 0.6]}}, "height_of_its_lowest_Al_over_the_outermost_Si_ang": 1.85, "its_most_changed_bonds_free_and_adsorbed_ang": {"Al–N": [[1.777, 2.014], [1.777, 2.011], [1.777, 1.81]], "C–N": [[1.447, 1.489], [1.447, 1.488], [1.447, 1.48], [1.447, 1.48]], "C–H": [[1.1, 1.087], [1.1, 1.089], [1.1, 1.091], [1.1, 1.093]]}, "largest_move_in_the_slab_but_for_H_ang": {"Si": 0.16}, "shortest_distance_to_its_periodic_images_ang": 3.84}, "parts_of_the_energy_eV": {"straining_the_slab": 0.17, "straining_the_adsorbate": 2.9, "between_its_periodic_images_without_the_slab": -0.02, "joining_the_two_in_those_shapes": -6.53}, "rVV10's_term_within_the_whole_eV": -0.86, "bader_charges_e": {"net_on_the_adsorbate's_atoms": -0.14, "at_its_closest_bonds_before_and_after": {"adsorbate Al (which had bonds to 3 N)": [2.46, 2.37], "surface Co": [-1.02, -1.57], "adsorbate N (which had bonds to 2 C and 1 Al)": [-1.51, -1.57], "surface Si": [0.41, 0.94]}}, "dipole_of_the_free_adsorbate_debye": 0.0, "work_function_clean_and_covered_eV": [5.33, 3.89], "d_band_centre_of_the_clean_site_from_the_fermi_level_eV": {"Co": -1.28}, "other_relaxed_structures": [{"binding": "Its Al is bonded to 1 Co of the surface; 3 of its N are each bonded to 1 Si of the surface.", "closest_bonds": ["adsorbate Al (which had bonds to 3 N) to surface Co, 2.30 Å", "adsorbate N (which had bonds to 2 C and 1 Al) to surface Si, 2.02 Å"], "energy_from_the_same_zero_eV": -3.43}, {"binding": "3 of its N are each bonded to 1 Si of the surface; its Al is bonded to 3 Si of the surface.", "closest_bonds": ["adsorbate N (which had bonds to 2 C and 1 Al) to surface Si, 1.93 Å", "adsorbate N (which had bonds to 2 C and 1 Al) to surface Si, 1.93 Å"], "energy_from_the_same_zero_eV": -3.29}, {"binding": "2 of its N are each bonded to 1 Si of the surface; its Al is bonded to 1 Co and 1 Si of the surface.", "closest_bonds": ["adsorbate N (which had bonds to 2 C and 1 Al) to surface Si, 1.89 Å", "adsorbate N (which had bonds to 2 C and 1 Al) to surface Si, 1.91 Å"], "energy_from_the_same_zero_eV": -3.28}], "structure": {"about": "In Å, from the slab's nearest atom, with z along the outward normal.", "cell_ang": [[11.259, 0.0, 0.0], [-5.629, 9.75, 0.0], [0.0, 0.0, 32.0]], "adsorbate": ["Al 0.00 -2.19 1.76", "C 2.25 -3.21 3.39", "N 0.91 -2.71 3.23", "C 0.32 -2.45 4.53", "H 2.26 -4.14 3.98", "H 2.71 -3.43 2.43", "H 2.90 -2.49 3.91", "H -0.69 -2.03 4.43", "H 0.91 -1.73 5.12", "H 0.24 -3.36 5.14", "C 1.18 0.25 2.57", "N -0.08 -0.18 1.90", "C -1.20 0.51 2.58", "H 1.33 1.32 2.42", "H 2.03 -0.29 2.16", "H 1.10 0.02 3.64", "H -2.14 0.29 2.09", "H -1.24 0.19 3.63", "H -1.05 1.59 2.55", "C -2.95 -2.49 2.56", "N -1.78 -3.12 1.91", "C -1.55 -4.43 2.58", "H -3.21 -1.56 2.08", "H -2.73 -2.31 3.62", "H -3.82 -3.15 2.49", "H -0.66 -4.91 2.19", "H -2.41 -5.09 2.39", "H -1.43 -4.27 3.65"], "nearest_atoms_of_the_slab": ["Si 0.00 0.00 0.00", "Si -1.89 -3.28 0.00", "Co 0.04 -2.21 -0.66", "Si 1.90 -3.28 -0.07", "Si -3.77 -0.01 -0.21", "Si 3.77 -0.02 -0.11", "Si 0.01 -6.53 -0.11", "Co -3.74 -2.19 -0.82", "Co -1.87 1.06 -0.82", "Si -5.63 -3.26 -0.10", "Si -3.73 -6.53 -0.12", "Si -1.88 3.23 -0.10", "Co 1.88 1.05 -0.78", "Co -1.86 -5.43 -0.78", "Co 3.76 -2.19 -0.70", "Si 1.89 -1.12 -1.51", "Si 0.02 -4.36 -1.51", "Si -1.82 -1.13 -1.44", "Co 1.88 -5.44 -0.70"]}}, "as_the_other_functionals_relaxed_it": {"rev-vdW-DF2": {"lattice_longer_by_percent": 0.8, "bond_from_its_Al_to_Co_ang": 2.44}, "vdW-DF2": {"lattice_longer_by_percent": 3.1, "bond_from_its_Al_to_Co_ang": 2.49}}, "orbital_levels_from_the_vacuum_eV": {"about": "An empty level within 1.2 eV of the vacuum is left out.", "r²SCAN+rVV10": {"free_adsorbate": {"highest_filled": -4.85}}}, "runs_below": "They are those on the slab with its adsorbate, and any that ran out of memory. The references' had like inputs, and are left out with their warnings. The first steps were stopped after six on purpose, which the DFT code can call a failure.", "run_times": ["run in the DFT code that needed more memory, 2 runs: 45 to 491 s each on 8 vCPUs (AMD EPYC).", "relaxations with a learned potential, and not DFT (109 atoms): 50 s on one shared H100.", "search for poses with the learned potential PET-MAD-S 1.6.0 and D3 (109 atoms): 1,366 s on 16 vCPUs (Intel Xeon).", "r²SCAN+rVV10 first steps from several poses in the DFT code, 3 runs (109 atoms): 388 to 4,385 s each on 8 vCPUs (AMD EPYC, Intel Xeon).", "r²SCAN+rVV10 relaxation, 3 runs (109 atoms): 390 to 1,588 s each on 8 vCPUs (AMD EPYC, Intel Xeon).", "r²SCAN+rVV10 single point (109 atoms): 639 s on 16 vCPUs (Intel Xeon).", "r²SCAN+rVV10 single point, 3 runs (109 atoms): 334 to 1,128 s each on 8 vCPUs (AMD EPYC, Intel Xeon).", "rev-vdW-DF2 relaxation (109 atoms): 837 s on 8 vCPUs (Intel Xeon).", "rev-vdW-DF2 single point (109 atoms): 157 s on 8 vCPUs (Intel Xeon).", "vdW-DF2 relaxation (109 atoms): 2,999 s on 8 vCPUs (Intel Xeon).", "vdW-DF2 single point (109 atoms): 180 s on 8 vCPUs (Intel Xeon)."]}